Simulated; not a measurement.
{"formula": "MgNi3C", "space_group": "Pm-3m", "property": "relaxed structure and ground state", "method": {"name": "MS2", "program": "VASP 6.6.1", "in_general": "The crystal is relaxed with density functional theory in VASP, a plane-wave PAW code, using MS2, a meta-GGA functional, with spin. DFT starts from a learned potential's guess (PET-MAD or PET-OMat) where that lies near the starting structure, and from the starting structure too where the guess goes far. A few collinear magnetic orders are tried wherever a moment survives, and the relaxation keeps the starting symmetry unless such an order lowers it. All this is at 0 K, for perfectly ordered crystals, without zero-point energy, spin–orbit coupling, a Hubbard U or long-range dispersion forces. VASP gives the energies, forces and stresses, and our own optimiser moves the atoms and the cell, with the stress corrected for the finite cutoff. In our tests, runs on one structure settled in states up to 0.17 eV per atom apart, and volumes were up to 8% too small.", "caveats": ["In our tests on magnetic metals, MS2's runs in VASP on one structure settled in states up to 0.17 eV per atom apart."]}, "structure": {"cell": {"a": 3.781}, "sites": [["Mg", "1a", 0, 0, 0], ["Ni", "3c", 0, 0.5, 0.5], ["C", "1b", 0.5, 0.5, 0.5]], "relaxed_in": "MS2", "starting_structure": "a calculated one from the Materials Project", "before_relaxation": {"space_group": "Pm-3m", "cell": {"a": 3.784}, "sites": [["Mg", "1a", 0, 0, 0], ["Ni", "3c", 0, 0.5, 0.5], ["C", "1b", 0.5, 0.5, 0.5]]}}, "values": {"volume_Å3_per_atom": 10.81, "density_g_per_cm3": 6.53, "formation_energy_eV_per_atom": -0.007, "band_gap_eV": 0.0, "magnetic_order": "ferrimagnetic", "net_spin_moment_μB_per_formula_unit": 0.4, "largest_atomic_spin_moment_μB": 0.27}, "notes_on_the_results": {"notes": ["Relaxed MgNi₃C: space group Pm-3m, 5 atoms in the primitive cell, 10.81 Å³ per atom, 6.53 g/cm³", "Neighbours: Mg has 12 Ni at 2.67 Å [cuboctahedron]. Ni has 2 C at 1.89 Å (180° apart), 4 Mg at 2.67 Å and 8 Ni at 2.67 Å. C has 6 Ni at 1.89 Å [CNi₆ octahedron]. The shortest Mg–Mg distance is 3.78 Å.", "Formation energy: −0.007 eV per atom, from hcp Mg (space group P6_3/mmc), ferromagnetic fcc Ni (space group Fm-3m) and graphite (space group P6_3/mmc).", "Magnetism: undecided, since the lowest states are too close to rank with confidence. One has a net moment of 0.7 μB per formula unit, and the results here are for another, which is ferrimagnetic, with a net moment of 0.40 μB per formula unit (μ₀M = 0.086 T). Spins are opposed in 2/3 of the Ni–Ni pairs at 2.67 Å and in none at 3.78 Å. The moments within atomic spheres, whose radii are about 0.4 of each atom's shortest bond and so grow with it, are Ni 0.27 and −0.18; C 0.03 μB. DFT often gives a metal weak moments that the real one lacks, so these may not be real.", "This is the lowest state found from seven collinear starts. On the structure relaxed from parallel spins, rougher runs with fewer k-points give the states these energies in meV per Ni, by the share of Ni–Ni pairs that are opposed: this order (2/3 at 2.67 Å), −1.9; parallel, 0; no moments, +4.3. With each relaxed and with the full k-points, this state lies 2.2 meV per Ni below parallel spins.", "This order strains the crystal by up to 0.6%, which is averaged out in the structure above.", "Band gap (MS2): none, so it is a metal. The density of states at the Fermi level, averaged over about 0.1 eV, is 0.61 per eV per atom. Its spin polarisation is 6%, in favour of the minority spin."]}, "run_times": {"this_calculation": ["VASP, MS2 single point, 11 runs: from 54 s (5 atoms, 500 k-points, light settings) to 15 min (10 atoms, 250 k-points, spin-polarised, light settings) on 4 vCPUs (AMD EPYC), summing to 65 min.", "The learned potential PET-OMat, finite-difference Hessian to precondition DFT's relaxation, 4 runs (5 atoms): 7 to 9 s each on 4 vCPUs (Intel Xeon), summing to 32 s.", "VASP, MS2 relaxation, 4 runs (5 atoms, spin-polarised, 3 steps): from 5.2 min (500 k-points) to 9.7 min (864 k-points) on 16 vCPUs, summing to 27 min.", "VASP, MS2 single point with band energies (5 atoms, 864 k-points, bands at 207 k-points, spin-polarised): 5.8 min on 16 vCPUs (AMD EPYC).", "Together these used 13 vCPU-hours."]}}